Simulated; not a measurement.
{"formula": "P3N5", "space_group": "C2/c", "property": "lattice thermal conductivity", "of": {"temperature_K": 300}, "method": {"name": "the phonons' Boltzmann equation with three-phonon, four-phonon and isotope scattering, and wave-like tunnelling between branches, on forces from r²SCAN", "program": "The DFT code, phono3py 4.13 and FourPhonon 1.3, with our own scripts for the force constants", "known_error": "In our test of r²SCAN near 300 K on 44 crystals that are bonded in three dimensions, it lay typically 13% above single crystals' measured values and 50% above polycrystals', and one in ten was off by a factor of 2."}, "notes": ["The conductivity is a mean over directions, for the perfect lattice as it is at 0 K, whether or not that survives to this temperature.", "The force constants were fitted to the forces in 86 randomly displaced supercells, with Born charges found by perturbation theory with r²SCAN.", "The strongest bonds set the cubic forces' share, which says little of a loosely held atom.", "The carriers' medians are weighted by the heat that each mode carries, and that of the free path needn't be the product of the other two. These medians follow whichever modes still carry the heat, so more scattering can raise them.", "Branches are counted from the lowest at each wavevector.", "The phonons' mesh has 450 wavevectors, and a listed mode's share of the heat is that of all its equivalent wavevectors together. The modes nearest Γ also stand for the longer waves that the mesh misses, so their shares, and those of the lowest frequencies, depend on the mesh. The four-phonon rates are sampled at random, so the lifetime and share of a mode that is scattered mostly that way can be far off.", "Tunnelling between branches is in the conductivity, and is left out of the shares of the heat and of the medians.", "The grains' walls are taken to scatter every phonon. The values by axis within one grain have the bulk crystal's tunnelling.", "An element's sites are numbered in the order in which the structure lists them.", "Wavevectors q are in the reciprocal axes of the conventional cell.", "The remaining notes are on the crystal's structure and ground state.", "A measured crystal that otherwise matches it is reported with a distortion to a lower symmetry, which the calculated one lacks.", "The gap in r²SCAN is typically 20 to 30% too narrow, by our tests."], "caution": "Some of these results are doubtful; see the notes after them.", "structure": {"cell": {"a": 8.132, "b": 5.862, "c": 9.183, "beta": 115.73}, "sites": [["P", "4e", 0, 0.4825, 0.25], ["P", "8f", 0.134, 0.2041, 0.0551], ["N", "4a", 0, 0, 0], ["N", "8f", 0.1315, 0.3612, 0.1914], ["N", "8f", 0.1448, 0.3554, 0.9001]], "relaxed_in": "r²SCAN", "starting_structure": "a measured one from the Crystallography Open Database"}, "values": {"conductivity_W_per_m_K": 9.2, "conductivity_by_axis_W_per_m_K": {"a": 12, "b": 7.1, "c": 11}, "principal_conductivities_W_per_m_K": [7.1, 7.5, 13], "isotopically_pure_conductivity_W_per_m_K": 9.3, "conductivity_in_100_nm_grains_W_per_m_K": 7.3, "conductivity_by_axis_within_one_100_nm_grain_W_per_m_K": {"a": 9.5, "b": 5.9, "c": 8.2}, "frequency_below_which_heat_is_carried_in_100_nm_grains_cm-1": {"50%": 196, "90%": 474}, "percent_of_heat_by_the_lowest_three_branches_in_100_nm_grains": 33, "lattice_thermal_diffusivity_mm2_per_s": 5.1, "isochoric_heat_capacity_MJ_per_m3_K": 1.82, "heat_carriers": {"median_free_path_nm": 9.4, "median_speed_km_per_s": 4.5, "median_lifetime_ps": 2.3, "percent_of_heat_capacity_that_carries_half_the_heat": 5.3}, "frequency_below_which_heat_is_carried_cm-1": {"50%": 159, "90%": 420}, "percent_of_heat_by_frequency_cm-1": {"0 to 100": 34, "100 to 200": 25, "200 to 300": 21, "300 to 400": 8, "400 to 500": 4, "500 to 600": 3, "over 600": 5}, "percent_of_heat_by_branch": {"1": 13, "2": 23, "3": 8, "4": 8, "5": 4, "6": 4, "7 to 48": 40}, "modes_that_carry_the_most_heat": [{"branch": 2, "at": "q = (1/5, 0, −1/5)", "equivalent_wavevectors": 2, "frequency_cm-1": 63, "speed_km_per_s": 6.5, "lifetime_ps": 50, "percent_of_heat": 4.6}, {"branch": 2, "at": "q = (0, 0, 1/5)", "equivalent_wavevectors": 2, "frequency_cm-1": 54, "speed_km_per_s": 6.8, "lifetime_ps": 38, "percent_of_heat": 3.5}, {"branch": 2, "at": "q = (1/5, 1/9, 0)", "equivalent_wavevectors": 4, "frequency_cm-1": 71, "speed_km_per_s": 6.4, "lifetime_ps": 17, "percent_of_heat": 2.4}, {"branch": 1, "at": "q = (0, 0, 1/5)", "equivalent_wavevectors": 2, "frequency_cm-1": 52, "speed_km_per_s": 6.2, "lifetime_ps": 24, "percent_of_heat": 1.9}, {"branch": 1, "at": "q = (1/5, 1/9, 0)", "equivalent_wavevectors": 4, "frequency_cm-1": 54, "speed_km_per_s": 4.9, "lifetime_ps": 19, "percent_of_heat": 1.5}, {"branch": 3, "at": "q = (0, 1/9, 0)", "equivalent_wavevectors": 2, "frequency_cm-1": 56, "speed_km_per_s": 8.6, "lifetime_ps": 14, "percent_of_heat": 1.5}, {"branch": 1, "at": "q = (1/5, 0, −1/5)", "equivalent_wavevectors": 2, "frequency_cm-1": 51, "speed_km_per_s": 5.3, "lifetime_ps": 22, "percent_of_heat": 1.4}, {"branch": 2, "at": "q = (1/5, 0, 0)", "equivalent_wavevectors": 2, "frequency_cm-1": 57, "speed_km_per_s": 5.8, "lifetime_ps": 17, "percent_of_heat": 1.3}], "heat_capacity_weighted_anharmonic_linewidth_percent_of_frequency": 1.7, "cubic_forces_at_classical_thermal_displacements_percent_of_harmonic": 11, "four_phonon_percent_of_heat_carrying_phonons_scattering": 28, "tunnelling_percent_of_conductivity": 6}, "ground_state": {"method": "r²SCAN", "program": "dft", "energy_above_hull_meV_per_atom": 0, "magnetic_order": "none"}, "notes_on_the_results": {"notes": ["The direction of the lowest principal value lies along b.", "The conductivity would be 58% higher without four-phonon scattering, and unchanged in the relaxation-time approximation. The rise without four-phonon scattering is more than those collisions' share suggests, partly since it rests on modes with little other scattering, which are sampled coarsely.", "Our own correction for the longest sound waves, which phono3py's mesh samples poorly, gives 10% of the conductivity.", "Tunnelling isn't calculated again for the mean values without four-phonon scattering, with one isotope of each element and in grains, but is held at 0.58 W/(m K).", "By the fitted force constants, the lowest optical mode at Γ is 61 cm⁻¹, with 95% of its kinetic energy on N (45% on N1 and 31% on N2); and the lowest mode of the waves that double the cell, at q = (1/2, 1/2, 0), is 53 cm⁻¹, with 68% of its kinetic energy on N (35% on N2 and 27% on N1) and 32% on P (27% on P2).", "A separate calculation of its harmonic spectrum, by frozen waves, found no imaginary mode at its own wavevectors.", "The remaining notes are on the crystal's structure and ground state.", "The crystal's relaxation began in space group Cc with 16 atoms in the primitive cell, and ended within 0.03 Å of the higher symmetry of space group C2/c."]}, "run_times": {"this_property": ["Drawing of randomly displaced supercells: 2 s on 4 vCPUs (AMD EPYC).", "r²SCAN single point, 68 runs: from 7 s (48 atoms, 12 k-points) to 14 s (80 atoms, 6 k-points) on 16 vCPUs (AMD EPYC), summing to 10 min.", "r²SCAN single point, 22 runs: from 9 s (64 atoms, 4 k-points) to 23 s (48 atoms, 2×2×2 k-mesh) on 4 vCPUs (AMD EPYC), summing to 4.7 min.", "r²SCAN DFPT permittivity and Born charges with their ground state (16 atoms, 50 k-points, further k-points of its own for the field's response): 10 s on 16 vCPUs (AMD EPYC).", "phono3py and FourPhonon, phonon Boltzmann transport with three-phonon scattering and randomly sampled four-phonon processes, after a fit of force constants to given forces (16 atoms, 450 three-phonon q-points): 7.3 min on 16 vCPUs (AMD EPYC).", "Together these used 5.0 vCPU-hours."]}}